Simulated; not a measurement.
{"material": "amorphous SiO₂/largely crystalline HfO₂ with an oxide layer of 75% Y and 25% Tl", "family": "dipole layers between amorphous silica and largely crystalline hafnia", "design": {"dopant": "Tl", "codopant": "Y", "share": 75}, "added_cations_1e14_per_cm2": {"Tl": 1.81, "Y": 5.44}, "method": "Learned potentials made this structure. NEP89 quenched the two films, and PET-MAD relaxed them, and then, with every mass set to 25 u, melted the middle of the stack at 5000 K, held it at 3200 K for 4.5 ps, cooled it to 1400 K in 9 ps and then to 100 K, and relaxed it. r²SCAN at 500 eV (PAW, Γ point, dipole correction) then relaxed it for up to 12 steps, towards 0.12 eV/Å. Atoms tagged 0 stayed where the potentials put them, and those tagged 2 moved as one body. The undoped stacks' and crystalline oxides' values were calculated beforehand in the DFT code, with the same PAW files. A threshold shift is the vacuum step of a blank, which is the same stack with a layer of HfO₂, less this stack's.", "check_against_measurements": "This method missed its check: for six elements, differences between mean shifts were 0.32 V off, where 0.25 was allowed and predicting no change gives 0.44. That supports a large change's direction, and not its size. The other quantities are unchecked. No measured shift was compared for Tl. Measured with Y alone, in other stacks: −0.14 V for 0.1 nm of its oxide, and −0.22 V for 0.7 nm (Zheng et al., IEEE Transactions on Electron Devices, 2022).", "limits": "There is no silicon channel, gate metal or fixed charge, and the layer was put at the interface by hand. The potentials have no explicit long-range electrostatics. PET-MAD's energies favour large dipoles more than r²SCAN's do, so it probably exaggerates differences between layers. The slab's free faces can set its gap. The melt's height is fixed by an assumed volume for each oxide, which the added thickness mostly repeats.", "note": "This is one small glass. Its step scatters from glass to glass by 0.6 to 1.2 V, depending on the layer, so only the mean of many is a prediction. A state's shares are as the DFT code divides it among the atoms, and another division would give other shares.", "zero_of_the_shifts": "The blank only adds HfO₂ to HfO₂, which should shift nothing, yet its vacuum step lies 0.26 ± 0.05 V from that of the stack with no layer, for an unknown cause. So the zero of these shifts is unsure by about that much, and those from the blank were mostly more negative than the measured ones.", "threshold_shift_of_all_cells_V": {"mean": -0.614, "standard_error": 0.071, "cells": 126, "mean_from_the_stack_with_no_layer": -0.345}, "r2SCAN": {"vacuum_step_hafnia_less_silica_eV": -1.032, "slab_gap_eV": 3.616, "highest_filled_state_shares": {"Si": 0.03, "O": 0.86, "Hf": 0.01, "Y": 0.02, "Tl": 0.09}, "lowest_empty_state_shares": {"Si": 0.0, "O": 0.3, "Hf": 0.05, "Y": 0.04, "Tl": 0.6}, "threshold_shift_V": -0.235, "largest_force_left_eV_per_angstrom": 0.108, "dopants": {"Tl": {"effective_coordination_number": 2.62, "oxygen_bond_angstrom": 2.532, "share_of_its_oxygens_on_Si": 0.5, "share_of_its_oxygens_on_Hf": 0.67}, "Y": {"effective_coordination_number": 5.62, "oxygen_bond_angstrom": 2.259, "share_of_its_oxygens_on_Si": 0.31, "share_of_its_oxygens_on_Hf": 0.72}}, "Si_O_Si_bridges": 44, "oxygens_on_one_Si": 8, "O_O_bonds": 0}, "structure_from_the_learned_potentials": {"cell_angstrom": [10.5, 10.5, 29.0], "elements": "Si O Si O O O O O O Si O O Si O O O Si O O O Si O O O Si O O O O O Si O Si Si Si Si Si Si O O O O O Si Si O O O Si O O Si O Si Si O O Si O Si O O O O Si O O O O O Si O O O O Hf O O O O Hf O O Hf O Hf Hf O O O O O Hf O Hf O Hf O Hf Hf Hf O Hf O Hf O Hf O Hf O O Hf O O Hf O Hf O O O O O O Hf Hf Hf Hf O O O O Hf O O O O O O O O O Hf O O Y Y Y Y Y O Tl Tl O O O O Y O O O O O", "tags": "110101100111101110000000111110101111000111001001001010011001101110010001122221121222121211112112111212122211222112112211121112211222222211112212111111111111111111", "positions_angstrom": [[10.429, 2.834, 14.91], [9.089, 3.576, 14.282], [9.562, 9.841, 6.36], [10.164, 6.623, 11.136], [8.583, 8.67, 5.752], [9.978, 3.449, 11.851], [2.32, 0.137, 9.778], [3.155, 3.699, 7.915], [9.185, 4.072, 5.655], [3.477, 5.256, 11.384], [0.107, 9.107, 11.53], [7.822, 9.769, 10.182], [8.058, 8.305, 9.418], [2.905, 9.26, 7.648], [3.985, 8.634, 10.09], [5.918, 3.221, 9.994], [2.696, 9.134, 9.251], [1.441, 1.63, 7.351], [7.373, 2.01, 5.834], [2.531, 6.176, 7.365], [7.741, 3.559, 6.286], [5.068, 5.57, 7.645], [2.299, 7.861, 5.424], [6.284, 1.317, 8.106], [1.22, 1.196, 10.23], [1.4, 2.705, 9.629], [9.635, 8.218, 9.17], [4.792, 4.47, 11.935], [10.262, 0.645, 9.862], [8.574, 0.166, 7.377], [8.818, 0.58, 10.582], [7.752, 3.458, 7.942], [3.797, 8.35, 11.715], [6.971, 2.5, 9.014], [5.692, 3.12, 11.632], [8.607, 3.78, 12.723], [7.122, 0.737, 6.85], [2.515, 6.272, 5.747], [0.587, 4.054, 7.37], [2.714, 9.339, 12.4], [4.88, 1.826, 12.088], [3.496, 5.465, 9.782], [2.121, 0.061, 5.446], [1.067, 1.28, 5.782], [8.656, 6.725, 11.769], [4.037, 5.784, 5.27], [10.129, 0.573, 5.447], [1.605, 7.99, 9.629], [3.575, 5.255, 8.199], [0.416, 9.106, 6.872], [1.38, 1.633, 11.834], [7.108, 8.424, 6.451], [8.276, 5.328, 12.436], [5.492, 5.781, 6.084], [1.964, 9.177, 6.322], [8.841, 0.529, 12.187], [5.18, 8.879, 12.37], [1.657, 3.068, 8.087], [7.347, 8.009, 8.01], [1.058, 3.246, 12.227], [7.63, 7.212, 10.559], [6.373, 9.893, 6.291], [3.459, 6.758, 12.008], [2.137, 4.37, 11.778], [0.196, 8.008, 10.402], [0.985, 2.749, 5.073], [1.237, 5.369, 5.199], [8.064, 1.868, 10.0], [6.233, 7.219, 5.818], [6.572, 4.59, 5.758], [0.334, 4.105, 5.77], [8.435, 7.794, 12.956], [9.379, 3.912, 18.262], [2.372, 8.19, 22.107], [0.609, 3.256, 23.922], [4.121, 7.076, 22.394], [5.867, 5.67, 21.908], [7.538, 1.539, 20.174], [4.047, 1.574, 20.27], [7.626, 0.449, 23.859], [4.007, 7.985, 18.453], [4.117, 3.26, 23.92], [0.616, 0.447, 23.865], [4.115, 1.825, 22.395], [9.684, 9.191, 17.916], [0.621, 7.073, 22.4], [9.313, 5.314, 19.789], [7.613, 3.259, 23.918], [5.586, 1.287, 18.142], [9.582, 6.64, 18.272], [0.691, 6.772, 20.295], [0.66, 4.268, 19.947], [9.364, 4.409, 23.495], [7.62, 6.794, 20.201], [5.881, 5.461, 19.745], [2.36, 0.413, 21.91], [0.598, 2.887, 18.366], [2.201, 9.276, 17.997], [5.865, 0.249, 19.859], [2.363, 4.408, 23.495], [2.299, 0.172, 19.797], [5.865, 2.941, 22.1], [0.653, 7.962, 18.658], [4.114, 5.7, 23.861], [0.611, 1.823, 22.393], [4.128, 8.508, 23.922], [6.092, 0.247, 16.161], [7.317, 9.534, 19.411], [5.866, 4.41, 23.489], [7.621, 8.509, 23.92], [5.872, 8.193, 22.098], [2.988, 0.084, 16.53], [0.769, 1.582, 20.142], [9.364, 5.669, 21.914], [2.372, 5.378, 19.816], [2.26, 10.375, 14.771], [9.374, 9.661, 23.491], [9.375, 8.191, 22.107], [4.127, 4.284, 20.116], [9.819, 1.295, 17.911], [6.189, 10.489, 14.215], [0.626, 8.506, 23.927], [4.578, 9.329, 16.874], [4.13, 2.86, 18.664], [9.224, 10.488, 16.328], [7.617, 1.825, 22.389], [5.874, 9.658, 23.49], [2.357, 6.743, 18.215], [4.059, 6.841, 20.224], [5.869, 0.416, 21.908], [7.612, 5.701, 23.867], [7.621, 7.076, 22.394], [4.118, 0.449, 23.864], [2.362, 2.937, 22.11], [9.37, 0.416, 21.904], [2.358, 5.665, 21.912], [0.739, 9.408, 20.077], [4.159, 9.538, 19.732], [2.479, 3.966, 18.177], [5.699, 6.887, 18.184], [0.615, 5.698, 23.872], [2.373, 9.658, 23.496], [7.524, 4.318, 19.922], [9.363, 2.943, 22.102], [7.729, 7.873, 18.148], [0.549, 10.134, 13.34], [7.23, 9.524, 12.603], [7.548, 2.763, 18.246], [4.139, 0.319, 13.403], [0.577, 3.349, 16.288], [9.145, 6.978, 15.131], [2.654, 4.727, 15.694], [7.681, 1.417, 16.378], [2.492, 1.403, 18.06], [7.173, 3.099, 12.382], [10.183, 1.244, 14.912], [9.368, 0.111, 19.726], [1.153, 3.2, 13.848], [7.507, 9.278, 16.407], [4.344, 1.259, 15.66], [9.996, 9.193, 14.992], [5.676, 4.01, 18.112]]}, "structure_after_r2SCAN": {"cell_angstrom": [10.5, 10.5, 29.0], "elements": "Si O Si O O O O O O Si O O Si O O O Si O O O Si O O O Si O O O O O Si O Si Si Si Si Si Si O O O O O Si Si O O O Si O O Si O Si Si O O Si O Si O O O O Si O O O O O Si O O O O Hf O O O O Hf O O Hf O Hf Hf O O O O O Hf O Hf O Hf O Hf Hf Hf O Hf O Hf O Hf O Hf O O Hf O O Hf O Hf O O O O O O Hf Hf Hf Hf O O O O Hf O O O O O O O O O Hf O O Y Y Y Y Y O Tl Tl O O O O Y O O O O O", "tags": "110101100111101110000000111110101111000111001001001010011001101110010001122221121222121211112112111212122211222112112211121112211222222211112212111111111111111111", "positions_angstrom": [[10.458, 2.926, 14.906], [9.101, 3.628, 14.271], [9.562, 9.841, 6.36], [10.179, 6.665, 11.142], [8.583, 8.67, 5.752], [9.991, 3.488, 11.838], [2.327, 0.169, 9.77], [3.155, 3.699, 7.915], [9.185, 4.072, 5.655], [3.494, 5.293, 11.375], [0.131, 9.154, 11.527], [7.835, 9.779, 10.181], [8.066, 8.318, 9.417], [2.905, 9.26, 7.648], [3.997, 8.674, 10.096], [5.921, 3.239, 9.984], [2.707, 9.162, 9.256], [1.441, 1.63, 7.351], [7.373, 2.01, 5.834], [2.531, 6.176, 7.365], [7.741, 3.559, 6.286], [5.068, 5.57, 7.645], [2.299, 7.861, 5.424], [6.284, 1.317, 8.106], [1.228, 1.22, 10.245], [1.399, 2.723, 9.63], [9.645, 8.25, 9.173], [4.809, 4.508, 11.922], [10.27, 0.674, 9.868], [8.574, 0.166, 7.377], [8.823, 0.592, 10.584], [7.752, 3.458, 7.942], [3.819, 8.391, 11.722], [6.969, 2.502, 9.012], [5.701, 3.155, 11.62], [8.618, 3.818, 12.71], [7.122, 0.737, 6.85], [2.515, 6.272, 5.747], [0.587, 4.054, 7.37], [2.733, 9.375, 12.409], [4.898, 1.857, 12.079], [3.502, 5.491, 9.774], [2.121, 0.061, 5.446], [1.067, 1.28, 5.782], [8.665, 6.756, 11.759], [4.037, 5.784, 5.27], [10.129, 0.573, 5.447], [1.614, 8.022, 9.632], [3.575, 5.255, 8.199], [0.416, 9.106, 6.872], [1.392, 1.676, 11.844], [7.108, 8.424, 6.451], [8.287, 5.364, 12.43], [5.492, 5.781, 6.084], [1.964, 9.177, 6.322], [8.846, 0.56, 12.189], [5.201, 8.922, 12.377], [1.657, 3.068, 8.087], [7.347, 8.009, 8.01], [1.072, 3.297, 12.222], [7.647, 7.207, 10.538], [6.373, 9.893, 6.291], [3.484, 6.796, 12.001], [2.152, 4.41, 11.76], [0.207, 8.048, 10.407], [0.985, 2.749, 5.073], [1.237, 5.369, 5.199], [8.057, 1.87, 9.996], [6.233, 7.219, 5.818], [6.572, 4.59, 5.758], [0.334, 4.105, 5.77], [8.443, 7.833, 12.938], [9.406, 4.058, 18.286], [2.406, 8.349, 22.111], [0.643, 3.416, 23.926], [4.155, 7.235, 22.398], [5.9, 5.829, 21.912], [7.566, 1.705, 20.173], [4.083, 1.744, 20.272], [7.659, 0.609, 23.863], [4.041, 8.144, 18.467], [4.151, 3.42, 23.924], [0.649, 0.607, 23.869], [4.148, 1.984, 22.399], [9.71, 9.342, 17.926], [0.655, 7.232, 22.404], [9.341, 5.469, 19.798], [7.646, 3.418, 23.922], [5.617, 1.452, 18.134], [9.621, 6.793, 18.285], [0.728, 6.932, 20.301], [0.691, 4.427, 19.956], [9.397, 4.568, 23.499], [7.651, 6.953, 20.203], [5.908, 5.617, 19.748], [2.393, 0.572, 21.914], [0.622, 3.037, 18.377], [2.232, 9.436, 18.018], [5.901, 0.428, 19.865], [2.397, 4.567, 23.499], [2.331, 0.334, 19.805], [5.898, 3.1, 22.104], [0.684, 8.123, 18.676], [4.147, 5.859, 23.865], [0.645, 1.982, 22.397], [4.161, 8.668, 23.926], [6.112, 0.383, 16.166], [7.332, 9.705, 19.387], [5.9, 4.569, 23.493], [7.654, 8.668, 23.924], [5.905, 8.352, 22.102], [3.009, 0.218, 16.533], [0.799, 1.742, 20.139], [9.398, 5.828, 21.918], [2.398, 5.534, 19.821], [2.275, 10.428, 14.788], [9.408, 9.82, 23.495], [9.408, 8.35, 22.111], [4.152, 4.445, 20.12], [9.858, 1.439, 17.904], [6.19, 10.565, 14.224], [0.659, 8.665, 23.931], [4.609, 9.474, 16.888], [4.154, 3.029, 18.664], [9.241, 10.612, 16.335], [7.65, 1.984, 22.393], [5.908, 9.817, 23.494], [2.384, 6.903, 18.213], [4.08, 7.005, 20.228], [5.902, 0.575, 21.912], [7.646, 5.861, 23.871], [7.654, 7.235, 22.398], [4.151, 0.609, 23.868], [2.396, 3.096, 22.114], [9.403, 0.575, 21.908], [2.391, 5.824, 21.916], [0.772, 9.571, 20.088], [4.198, 9.713, 19.733], [2.498, 4.128, 18.174], [5.726, 7.052, 18.2], [0.649, 5.857, 23.876], [2.406, 9.818, 23.5], [7.547, 4.477, 19.921], [9.397, 3.102, 22.106], [7.756, 8.019, 18.154], [0.571, 10.183, 13.353], [7.24, 9.576, 12.65], [7.57, 2.926, 18.234], [4.145, 0.373, 13.415], [0.572, 3.482, 16.284], [9.136, 7.067, 15.122], [2.488, 5.072, 15.768], [7.711, 1.543, 16.372], [2.54, 1.559, 18.059], [7.184, 3.143, 12.365], [10.242, 1.333, 14.926], [9.391, 0.272, 19.731], [1.172, 3.29, 13.842], [7.524, 9.409, 16.412], [4.356, 1.366, 15.635], [9.959, 9.287, 14.979], [5.701, 4.175, 18.118]]}, "run_times": ["melt and quench of 2 cells with the learned potential PET-MAD, 64 runs (162 atoms): 1,993 to 5,493 s each on 4 vCPUs (AMD EPYC, Intel Xeon).", "r²SCAN relaxation, 126 runs (162 atoms): 98 to 1,571 s each on 16 vCPUs (AMD EPYC, Intel Xeon).", "HSE06 single point, 3 runs (162 atoms): 834 to 1,563 s each on 16 vCPUs (Intel Xeon)."]}